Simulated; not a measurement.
{"property": "charge levels of a point defect", "host": "β-Ga₂O₃", "formula": "Ga2O3", "space_group": "C2/m", "defect": "In on a site of Ga", "symbol": "In_Ga", "method": "The defects' values and the gaps are calculated by DFT, and not measured. The main ones are the hybrid HSE06's, with PBE0's and r²SCAN's beside them where those were obtained. The program is the DFT code, a plane-wave PAW code, at 420 eV, with one mean-value k-point in each supercell. In every functional the cell is held at r²SCAN's lattice, and the host's sites and the distances between them are r²SCAN's. At each charge r²SCAN relaxed many starts in the small cell (sites, bonds made or broken, spins and random moves), and the best of those in the main cell. HSE06 then relaxed the best few at the charges that might be stable, with further starts where a carrier might settle on one atom. PBE0, whose gap is wider, relaxed HSE06's lowest states again. Charged cells have Kumagai and Oba's correction (Phys. Rev. B 89, 195205), by our own code, with the static permittivity. Band edges are the perfect crystal's in the same functional, a hybrid's from a coarse mesh plus r²SCAN's change to a fine one, and they aren't shifted to the measured gap. As a check of the size, r²SCAN's lowest structures were relaxed again in the large cell. There is no spin–orbit coupling, dispersion term or vibrational energy. Each run's spin is collinear and fixed. Open shells with no net spin were tried only on dangling bonds in a covalent crystal, or where some moments had turned over by themselves. Holes on separate anions were mostly tried only with parallel spins, so their net spin is undecided.", "known_error": "Against 60 measured levels of pairs, most of them in Si and none a deep one in an oxide, this method's HSE06 missed by 0.09 eV on average and by at most 0.42, so close levels or spins may be in the wrong order, and 14 of the 60 came out metastable or at or beyond a band's edge. Against 18 measured binding energies HSE06 missed by 0.21 eV on average and by at most 0.74, nearly always binding too strongly. Other functionals' values weren't checked against measurements. Levels in wide-gap oxides and nitrides are probably less sure, since they move with the share of exact exchange. The large cell moved about 95% of r²SCAN's levels and bindings by 0.09 eV or less, though it tends to move a layered host's further. Searching 61 defects again, with three times the random moves, found a lower state in HSE06 for 5 of them, by 0.2 to 0.5 eV, and at 7 of 183 stable charges.", "definitions": "Each charge has the lowest sites, shape and spin that were found for it, so a level may join states on unlike sites. Levels are thermodynamic. Stable charges, structures and unlabelled values are HSE06's. A level at or just beyond an edge is of a localised state, and may lie inside the real gap, above all where HSE06's is too narrow. Another functional's values are for the same charges, from its own valence band, and may lie outside its own gap. They're left out where no such state was obtained in it, or its lowest isn't counted. A state isn't counted if a carrier has over 30% of its weight spread on the far half of the atoms, so shallow, hydrogen-like levels are missing, and such a donor or acceptor shows as charged across the gap. Nor is one in which the host breaks down at an extreme charge, by joining its anions with more holes than the parts bring or by further atoms leaving their sites, though most that have a milder charge's shape do count, as do most pairs with v_O at +2. Such states weren't searched in full. A state's energy is its cell's less the perfect cell's, with its electrons exchanged at the valence band's top and no reservoir for its atoms. Its nearest atoms are in Å from its middle. An atom's moment is the spin in its share of the cell, which can be a neighbour's dangling bond's. A small v is a vacancy.", "band_gap_eV": {"HSE06": 4.18, "PBE0": 4.9, "r2SCAN": 3.03}, "stable_charges_in_HSE06": [0], "charge_transition_levels": [], "states": [{"method": "HSE06", "charge": 0, "stable_for_fermi_levels_eV": [0.0, 4.18], "net_spin_μB": 0, "structure": "One In lies on a 6-fold site of Ga, with 6 O at 2.07 to 2.20 Å.", "energy_eV": {"HSE06": -1817.16}, "of_which_Kumagai_Oba_correction_eV": 0, "nearest_atoms": ["In 0.00 0.00 0.00", "O -2.04 0.00 -0.35", "O 0.41 -1.67 -1.20", "O 0.40 1.67 -1.20", "O 2.01 0.00 0.77", "O -0.14 1.61 1.48", "O -0.14 -1.61 1.48"]}], "search": {"charges_tried": [-2, -1, 0, 1], "r2SCAN_relaxations_in_the_small_cell": 222, "r2SCAN_relaxations_in_the_main_cell": 6, "HSE06_relaxations": 5}, "host_crystal": {"lattice": "relaxed in r²SCAN", "primitive_cell_Å": ["0.0000 3.0389 0.0000", "-1.3883 0.0000 5.6397", "6.1273 -1.5195 0.0024"], "atoms_Å": ["Ga 0.7000 0.0000 1.6630", "Ga 4.0390 1.5195 3.9792", "Ga 3.9246 0.0000 1.0480", "Ga 0.8144 1.5195 4.5941", "O 1.1667 0.0000 3.4363", "O 3.5723 1.5195 2.2059", "O 2.0360 0.0000 0.3591", "O 2.7030 1.5195 5.2830", "O 5.0319 0.0000 4.2674", "O -0.2929 1.5195 1.3748"], "static_permittivity_in_r2SCAN_xx_yy_zz": [10.2, 10.4, 12.2], "supercells": {"small": {"atoms": 80, "nearest_image_Å": 9.5}, "main": {"atoms": 170, "nearest_image_Å": 12.6, "matrix": [[-2, -2, -1], [-4, 1, 0], [1, -1, -2]], "k_point": [0.23, -0.188, -0.083]}, "large": {"atoms": 340, "nearest_image_Å": 16.3}}}, "notes_on_the_results": {"notes_with_values_in_HSE06_unless_they_name_another_method": ["In HSE06 the host traps a hole by itself, 0.24 eV from the band's edge, so a further one that a defect holds no more than 0.05 eV deeper isn't counted."]}, "run_times": ["search of many r²SCAN relaxations, four at a time, in the small cell, 4 runs (80 atoms): 421 to 1,168 s each on 16 vCPUs (AMD EPYC).", "r²SCAN relaxation, in the main cell, 7 runs: 52 to 176 s each on 8 vCPUs (AMD EPYC).", "HSE06 band edges, in the primitive cell (10 atoms): 16 s on 32 vCPUs (AMD EPYC).", "r²SCAN band edges, in the primitive cell, 2 runs (10 atoms): 4 to 44 s each on 32 vCPUs (AMD EPYC).", "HSE06 relaxation, in the main cell, 6 runs: 7 to 19 s each on one H100.", "r²SCAN relaxation, in the large cell: 58 s on 32 vCPUs (AMD EPYC).", "r²SCAN relaxation, in the large cell: 6 s on one H100.", "PBE0 relaxation, in the main cell, 3 runs: 6 to 10 s each on one H100.", "PBE0 band edges, in the primitive cell (10 atoms): 13 s on 32 vCPUs (AMD EPYC)."]}